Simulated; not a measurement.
{"formula": "YCu3V4O12", "space_group": "C2/m", "property": "magnetocrystalline anisotropy and orbital moments", "method": {"name": "r²SCAN with spin–orbit coupling, by second variation with a local stand-in for r²SCAN's exchange–correlation kernel in the spins' response", "program": "dft", "known_error": "On 20 ferromagnetic metals in our tests, given their measured structures and orders, it had the measured easy direction for 15 and the anisotropy constant within a factor of two for 10, but another order can reverse its sign."}, "notes": ["The finest k-mesh has 1,536 points, with 114 empty bands and a smearing of 0.1 eV.", "The remaining notes are on the crystal's structure and ground state.", "The crystal's structure is within 0.1 Å of space group Im-3.", "r²SCAN binds monovalent Cu in oxides too weakly against divalent Cu and the metal, by about 0.1 eV for each Cu atom in our test against measurement. So it makes Cu₂O unstable against CuO and Cu, though the real one is stable.", "r²SCAN+U can choose the wrong magnetic order, or give one to a crystal that really has none.", "With a U, an order of the d orbitals can distort a crystal far more than it really does."], "caution": "The crystal's structure or ground state is in some doubt; see the notes after the results.", "structure": {"cell": {"a": 10.331, "b": 7.304, "c": 7.287, "beta": 134.69}, "sites": [["Y", "2a", 0, 0, 0], ["Cu", "2b", 0, 0.5, 0], ["Cu", "2c", 0, 0, 0.5], ["Cu", "2d", 0, 0.5, 0.5], ["V", "4e", 0.25, 0.25, 0], ["V", "4f", 0.25, 0.25, 0.5], ["O", "4i", 0.298, 0, 0.4789], ["O", "4i", 0.2995, 0, 0.1247], ["O", "8j", 0.0021, 0.1777, 0.2999], ["O", "8j", 0.178, 0.2964, 0.1725]], "relaxed_in": "r²SCAN+U (U = 1 eV on V)", "starting_structure": "a calculated one from the Materials Cloud three-dimensional crystals database, as copied in the data set Massive Atomic Diversity"}, "values": {"anisotropy_constant_MJ_per_m3": null}, "ground_state": {"method": "r²SCAN+U", "program": "dft", "energy_above_hull_meV_per_atom": 41, "magnetic_order": "ferrimagnetic"}, "notes_on_the_results": {"notes": ["None of the figures below is given as a value, since it is an oxide or a halide that comes out as a metal, which is often false and then spoils the anisotropy.", "Spin–orbit coupling is added to the collinear state by second variation. In r²SCAN the spin moments within atomic spheres are Cu3 −0.49, Cu1 −0.46, Cu2 −0.50, V1 0.82, V2 0.92, O3 −0.09, O2 −0.08, O1 −0.10, O4 −0.09 μB. This calculation leaves out the U, so its moments and gap differ from the ground state's. The net spin moment gives μ₀M = 0.12 T. The magnetic atoms are taken to be those of Cu3, Cu1, Cu2, V1 and V2.", "The easiest direction comes out as [1 0 0.13]. Spins along [0.46 0 1] cost 0.0022 meV per magnetic atom more, and along b, the hardest, 0.0039. The barrier between the first two is K = 0.0128 MJ/m³, to within about 0.0042 from the k-points and their smearing.", "Orbital moments within atomic spheres, in second variation, with the spins along [1 0 0.13] and then along [0.46 0 1], and positive where parallel to the atom's spin: Cu3 0.021 and 0.018; Cu1 0.036 and 0.046; Cu2 0.044 and 0.038; V1 −0.025 and −0.019; V2 −0.027 and −0.026 μB.", "In the calculated order, spins are opposed in all of the Cu1–V1 pairs at 3.16 Å and in all of the Cu2–V2 pairs at 3.16 Å. An element's sites are numbered as they come in the structure. The real crystal's pattern can be another.", "The remaining notes are on the crystal's structure and ground state.", "The crystal's relaxation began in space group Im-3 with 20 atoms in the primitive cell, and didn't keep that symmetry.", "The crystal comes out as a metal with its U, which suits insulators: a U favours moments, and an order of charges or orbitals that would open a gap can be missed."]}, "run_times": {"this_property": ["r²SCAN single point with force-theorem magnetic anisotropy, 2 runs (20 atoms, 192 k-points, spin-polarised): 75 s and 4.4 min (1,536-point k-mesh for the non-self-consistent bands) on 16 vCPUs (AMD EPYC).", "pymatgen, Ewald sums of magnetic dipoles: 2 s on 4 vCPUs (AMD EPYC).", "Together these used 90 vCPU-minutes."]}}